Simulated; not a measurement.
{"subject": "Segregation of N as an interstitial to the coincidence interface of Al-terminated θ-CuAl2(001) with O-terminated α-quartz SiO2(0001)", "series": ["Guests as interstitials at the coincidence interface of Al-terminated θ-CuAl2(001) with O-terminated α-quartz SiO2(0001), in which the guest changes", "N as an interstitial at the interfaces of CuAl2 (θ phase), in which the other material or the faces that meet changes"], "method": "Plane-wave PAW r²SCAN, at a cutoff of 540 eV, with no spin–orbit coupling, zero-point energy or entropy. The periodic cell has 175 sites and one guest for every 1.08 nm² of the interface, 8.5 Å from its images. Its size is fixed, and its second interface, whose atoms are held, is 12.2 Å away across the CuAl2. The learned potential PET-MAD proposed forms at the interface from 66 starts. r²SCAN relaxed 7 of those forms, mostly the likeliest to be lowest. The perfect crystal, in a cell of 96 sites, was searched likewise. One of the forms at the interface came instead from our search for this guest's hops. Throughout, the perfect crystal included, the guest is an added atom. It may prefer another sort of site, which isn't compared here. A guest beside a vacancy wasn't tried, and a large one may lie lower there. Nor was it tried on the sites of the SiO2 or inside that, where it may lie lower. Relaxations ran to 0.015 eV/Å, looser than the program's default, on 4 k-points with a Gaussian smearing of 0.25 eV. Each energy is a single point on 22 k-points, at a smearing of 0.15 eV, with a search for lower electronic states, extrapolated to no smearing. In those the program solves a few k-points and interpolates to the rest, which isn't its default, and the search's trials take a coarser mesh. The other cells' meshes are about as dense. The other methods are such single points on r²SCAN's lowest structures, scaled to their own volume of CuAl2: PBEsol (510 eV, lengths × 1.0011) and RPBE (510 eV, lengths × 1.0199). Neighbours are an element's atoms up to 1.25 times as far as its nearest. A Bader charge is left out where the program warned that the basins are ill-defined. A segregation energy is a form's energy less that of the guest's lowest form in the perfect crystal, so a negative one means that the interface binds it. Whether the guest would dissolve or precipitate isn't tested.", "known_errors": "In our tests on 6 cases at interfaces, twice the area moved the lowest segregation energy by 0.04 eV on average (8% of the mean size, and at most 0.11 eV), and the change in the work of separation by 0.07 eV on average (8% of the mean size, and at most 0.18 eV). Harder searches on other potentials found a form over 0.05 eV lower, in the bulk or at the interface, in none of 20 random cases, and on the faces in 4 of 20. None of those tests had a compound wire or SiO2. An added guest in a conducting compound has many forms. ", "lab_check": "Too few measurements could be compared to pass or fail our segregation energies at interfaces. Against the only one, a loosely measured enthalpy at Al's interface with Al₂O₃, r²SCAN bound the guest too weakly, by 57% of the measured size.", "clean_interface": {"method": "r²SCAN", "surface_cells_of_wire_and_partner": [3, 5], "angle_between_their_shortest_lattice_vectors_deg": 15.0, "wire_strain_percent": 0, "partner_principal_strains_percent": [3.5, -0.4], "wire_thickness_A": 12.2, "partner_thickness_A": 10.4, "wire_atoms_in_a_full_layer": 18, "wire_atoms_added_at_the_interface": 0, "wires_outer_layers": [{"atoms": 18, "spacing_from_the_partners_first_layer_A": 1.9}], "pairs_across_the_interface": {"Al-O": {"shortest_A": 1.76, "within_2.24_A": {"pairs_per_nm2": 16.7, "mean_A": 1.89}}, "Al-Si": {"shortest_A": 2.87}, "Cu-O": {"shortest_A": 3.07}, "Cu-Si": {"shortest_A": 4.09}}, "work_of_separation_J_m2": 5.77, "work_of_adhesion_against_a_perfect_face_J_m2": 5.77, "work_of_parting_one_layer_within_the_wire_J_m2": 2.42, "bonds_that_the_partners_bare_face_formed_A": {"O-O": [1.45, 1.6, 1.61, 1.61]}, "partner": "Every layer of it has distorted, by 0.38 to 1.07 Å.", "found_by": "learned potentials' searches over translations and the number of the wire's formula units, with the lowest forms relaxed in r²SCAN. The orientation and termination were chosen, and the interface was kept sharp."}, "doubts": ["Some of these results are doubtful; see the notes after them."], "in_the_perfect_crystal": [{"form": "interstitial", "r²SCAN": {"nearest_site_of_the_clean_cell_A": 1.8, "guest_to_neighbours_A": {"Al": [1.89, 1.89, 1.89, 1.89]}, "guest_Voronoi_volume_A3": 10.2, "largest_move_of_the_host_A": 0.15}}], "at_the_interface": [{"form": "near a site of Cu, whose atom it has pushed into a hole, 1.1 Å from the plane", "such_places_per_nm2": 0.93, "r²SCAN": {"site_without_the_guest": {"neighbours": "7 Al at a mean 2.58 Å, 1 Cu at a mean 2.49 Å and 4 O at a mean 3.64 Å", "Voronoi_volume_A3": 15.2}, "guest_to_the_pushed_atom_A": 3.67, "guest_off_that_site_A": 1.42, "guest_to_neighbours_A": {"Al": [1.82, 1.86, 1.88, 1.99]}, "guest_Voronoi_volume_A3": 11.8, "largest_move_of_the_host_but_for_the_pushed_atom_A": 0.9, "segregation_energy_eV": -1.32}}, {"form": "interstitial, 1.1 Å from the plane", "such_places_per_nm2": 0.93, "r²SCAN": {"nearest_site_of_the_clean_cell_A": 1.49, "guest_to_neighbours_A": {"Al": [1.82, 1.83, 1.96], "Cu": [2.0]}, "guest_Voronoi_volume_A3": 12.2, "largest_move_of_the_host_A": 0.5, "segregation_energy_eV": -0.54}}, {"form": "interstitial, 1.1 Å from the plane", "such_places_per_nm2": 0.93, "r²SCAN": {"nearest_site_of_the_clean_cell_A": 1.4, "guest_to_neighbours_A": {"Al": [1.84, 1.86, 1.96, 2.1], "Cu": [2.18]}, "guest_Voronoi_volume_A3": 10.5, "largest_move_of_the_host_A": 0.82, "segregation_energy_eV": -0.54}}, {"form": "interstitial, 0.7 Å from the plane", "such_places_per_nm2": 0.93, "r²SCAN": {"nearest_site_of_the_clean_cell_A": 1.61, "guest_to_neighbours_A": {"Al": [1.78, 1.85, 1.87], "Cu": [2.08]}, "guest_Voronoi_volume_A3": 11.2, "largest_move_of_the_host_A": 0.83, "segregation_energy_eV": -0.53}}, {"form": "interstitial, 2.1 Å from the plane", "such_places_per_nm2": 0.93, "r²SCAN": {"nearest_site_of_the_clean_cell_A": 1.5, "guest_to_neighbours_A": {"Al": [1.85, 1.88, 1.91, 1.93]}, "guest_Voronoi_volume_A3": 10.7, "largest_move_of_the_host_A": 0.82, "segregation_energy_eV": -0.44}}, {"form": "interstitial, on the plane", "such_places_per_nm2": 0.93, "r²SCAN": {"nearest_site_of_the_clean_cell_A": 1.46, "guest_to_neighbours_A": {"Al": [1.79, 1.81, 1.85]}, "guest_Voronoi_volume_A3": 13.9, "largest_move_of_the_host_A": 0.61, "guest_Bader_charge_e": -2.41, "segregation_energy_eV": -0.44}}], "lowest_form": {"segregation_energy_eV": {"r²SCAN": -1.32, "PBEsol": -1.04, "RPBE": -1.27}, "agreement": "The methods agree on the sign. In r²SCAN, PBEsol and RPBE the interface binds the guest. They span 0.28 eV, or 21% of the largest."}, "cohesion": {"method": "The cell is parted between its two materials by 13 Å of vacuum, with a dipole correction, and relaxed. The change in the work of separation is the guest's energy on the faces less that in its lowest form at the interface (Rice and Wang's measure), so a positive one strengthens it and a negative one embrittles it. This is ideal brittle parting, with no plasticity, and it matters only as far as the guest gathers there. r²SCAN relaxed 3 of the potential's forms on the faces. The two materials stay joined at the cell's second interface.", "lab_check": "This sort missed its lab check, of the sign of a guest's effect on adhesion. With the guest in the lowest form that counted on either face, r²SCAN (in some cases r²SCAN+rVV10) had the right sign in 12 of 13 cases where it lowers a measured adhesion, and in 6 of 11 where it raises one (3 of 11 before we found values on oxides' faces unsound, and stopped counting them). With the guest kept on the wire's face those were 9 of 13 and 9 of 11. Most of the measurements are loose, and a bare face can be far more reactive than a real one.", "doubts": ["The bare oxygen-rich face is far more reactive than a real one, and the lowest way of pairing its oxygens wasn't searched for.", "Some of these results are doubtful; see the notes after them."], "with_the_guest_on_the_face_of_the_wire": {"form": "added, 1.0 Å beyond the outermost plane of the face of CuAl2", "r²SCAN": {"guest_to_neighbours_A": {"Al": [1.83, 1.83, 1.88]}, "largest_move_of_the_host_A": 0.65, "guest_Bader_charge_e": -2.4, "change_in_work_function_eV": 0.18, "segregation_energy_eV": -0.14}, "change_in_work_of_separation_eV_per_guest": {"r²SCAN": 1.18, "PBEsol": 0.9, "RPBE": 1.05}, "at_this_coverage": {"r²SCAN": {"J_m2": 0.18, "percent_of_the_clean_work": 3.0}}, "agreement": "The methods agree on the sign. In r²SCAN, PBEsol and RPBE it raises the work of this parting, which may not be the easiest. They span 0.28 eV, or 24% of the largest."}, "with_the_guest_on_the_face_of_the_other_material": "No value is given. That parting may be the easier one.", "notes_on_the_results": {"doubts": ["In r²SCAN, PBEsol and RPBE, on the faces, the cell without the guest is magnetic, and the guest can change its moments.", "The clean CuAl2 parts more easily within itself, so this isn't where the joint would break, and its own atoms may also gain by staying on the other face.", "So its faces are metastable, and the value of a guest that disturbs them is unsure by up to about 2.6 eV."]}}, "structure": {"about": "The lowest form at the interface, relaxed in r²SCAN, in Å, from the guest outwards. The interface is normal to z.", "cell": [[6.001, 6.001, 0.0], [-12.001, 6.001, 0.0], [0.117, 0.661, 22.618]], "atoms": "N 0.00 0.00 0.00; Al -1.65 0.76 0.08; Al 1.49 0.87 0.69; Al 0.48 -1.64 0.78; Al 0.59 0.36 -1.87; O 1.91 -0.65 1.60; O -1.59 2.20 1.25; O -0.16 -1.88 2.38; O 0.98 2.30 1.75; Cu 2.53 1.86 -1.14; Si -0.51 2.37 2.46; Al -2.48 -0.35 -2.58; Al 1.68 -2.27 -2.28; Cu 0.43 -3.60 -0.56; Cu -0.39 -1.28 -3.44; Al -1.16 2.52 -2.48; O -0.65 1.19 3.55; Cu -3.20 1.69 -1.38; Si -1.59 -2.23 2.93; O -2.53 -2.74 1.68; Al -2.18 3.55 -0.04; Al 3.57 -0.30 -2.19; Si 3.09 -1.03 2.66; Al -1.40 -3.26 -2.29; Al -4.30 0.14 0.22; O -2.25 -0.92 3.63; Cu 2.58 1.74 -3.51; Si -1.38 0.11 4.52; Al -4.07 -2.42 0.65; O 4.31 -1.46 1.64; Al 4.30 2.17 0.39; Al 1.59 -0.26 -4.63; O 3.44 0.30 3.47; O -0.74 3.81 3.10; Al -1.34 0.84 -4.78; Al 4.25 -2.81 0.32; O 2.85 -2.25 3.65; O -4.70 1.69 1.37; Cu 2.73 -4.31 -0.95; Al 5.26 -0.13 0.73; Cu -3.42 1.74 -3.68; O -0.25 -0.72 5.33; Al -4.42 -2.23 -2.28; O -1.43 -3.42 4.02; Al 0.57 2.75 -4.73; Al -4.76 2.86 -0.09; Al 0.50 -3.32 -4.61; Al -2.41 -2.25 -4.73; O 1.58 -4.50 3.35; Al -5.35 0.76 -2.30; O 2.31 2.01 5.14; Cu 5.72 -1.55 -1.16; Cu -0.46 -1.20 -5.91; O -2.38 0.85 5.54; Cu 2.59 -4.32 -3.44; Si 2.24 -3.52 4.45; Si 3.71 1.38 4.65; Al 3.47 -2.16 -4.66; Al 4.65 -3.39 -2.39; Al -4.22 3.85 -2.59; O 1.18 -2.99 5.51; Al -4.34 -0.40 -4.67; Cu -6.28 -1.08 -0.80; O 4.82 -4.15 1.49; Al -2.43 3.82 -4.72; Si 0.35 -1.86 6.31; Si -5.89 1.69 2.49; Al 4.62 0.79 -4.69; O -5.81 0.28 3.24; Cu 2.59 1.79 -5.92; Cu 5.55 -1.28 -3.55; O -2.62 5.85 2.19; Si 1.62 3.29 5.87; Al 6.54 0.68 -2.32; Al 0.51 0.92 -6.94; O -4.88 -1.60 4.80; O 6.89 -0.25 1.52; O 0.32 2.64 6.57; Cu -3.38 1.79 -6.03; O -4.09 2.83 5.39; Cu -6.40 -1.28 -3.41; Al 1.53 -2.27 -6.86; O 4.51 0.67 5.84; Si -3.25 1.90 6.38; O -5.88 2.92 3.51; Si -6.20 -1.03 4.09; O 1.35 -1.07 7.30; Al -2.50 -0.23 -7.10; O -1.34 5.32 5.16; O 3.42 -4.33 5.22; O -0.83 -2.67 7.07; Cu 2.58 -4.27 -5.83; Al -5.48 2.68 -4.73; Al 7.76 -0.55 -0.17; Al -1.49 2.86 -7.12; Al 3.43 -0.28 -7.02; O -3.34 -1.95 6.84; Al -7.85 0.30 0.65; Si -5.15 3.79 4.67; Al -1.47 -3.14 -7.21; O -2.25 2.83 7.24; O 5.75 -1.66 5.70; Cu 5.52 -1.21 -6.04; Si -0.72 2.79 7.78; Si 7.91 0.03 2.77; Cu -0.36 -0.88 -8.38; Si -2.13 -2.16 7.90; Si 5.15 -0.53 6.70; O -4.31 1.11 7.32; Al -8.31 -0.25 -2.22; O 3.98 -1.22 7.57; O 7.63 -1.00 3.98; Al -5.33 0.66 -6.86; Al -7.37 0.75 -4.65; O -1.61 -0.81 8.59; Cu -6.42 -1.26 -5.87; Si 2.57 -1.07 8.36; Al -4.52 -2.26 -7.32; Al 4.66 -3.38 -6.83; Al 7.59 -0.30 -4.75; O -0.56 1.58 8.81; Cu 2.55 1.67 -8.44; Al -4.37 3.82 -6.94; Cu -0.05 2.26 -8.95; O -3.24 5.63 6.86; O -0.32 4.20 8.49; O 2.55 0.32 9.17; Al 6.44 0.94 -7.00; Cu 2.55 -4.20 -8.27; Cu -2.12 1.09 -9.33; Si -1.34 0.41 9.62; Al 1.94 -1.83 -9.37; Al -2.50 -1.70 -9.37; O 6.31 0.09 7.64; O 2.35 -2.25 9.41; O 3.30 2.80 8.97; Si -5.72 1.38 8.06; O -6.95 0.98 7.14; Cu -4.31 -0.05 -9.12; Si -8.05 0.42 6.10; Cu 3.95 -0.60 -9.38; O 2.54 -4.76 8.77; O -2.78 0.87 10.12; Al 0.38 0.38 -10.54; Si 2.95 1.62 10.01; Cu -0.30 -2.22 -10.38; Cu -6.47 -1.14 -8.45; O -5.82 2.91 8.53; Cu 5.82 -2.18 -8.78; O -0.31 0.06 10.82; Al -1.86 3.64 -10.11; Al 0.92 -4.33 -10.00; Si 2.50 -3.74 10.03; Al -8.41 -0.23 -7.13; Al -4.24 2.36 -9.93; Al 1.54 2.95 -10.56; O -5.75 0.53 9.49; Al -6.48 1.38 -8.95; Al 4.30 1.79 -10.14; O -4.16 4.76 9.27; O 1.66 2.06 10.96; Si 7.84 -0.07 8.15; Si -6.16 -1.05 9.89; O 1.23 -4.18 10.91; Si -5.26 3.71 9.83; Al -4.24 0.72 10.99; O -4.76 -1.21 10.74; O 4.20 1.45 11.00; O -1.41 4.74 10.83; Al 4.32 -2.89 -10.73; O 5.53 -1.53 10.60; Al 7.81 -0.91 -9.18; O -4.59 2.65 10.90; O 3.82 -3.68 10.98; Cu 5.93 -0.52 -10.78; Cu -8.29 0.24 -9.83"}, "notes_on_the_results": {"doubts": ["A form that counts at the interface moves three or more of the host's atoms by over 0.6 Å in this narrow cell, so its energy may depend on the coverage. "]}, "run_times": ["relaxations with the learned potential PET-MAD, which propose the guest's sites, 4 runs (96 to 175 atoms): 116 to 1,044 s each on 16 vCPUs (AMD EPYC).", "r²SCAN relaxation, 19 runs (96 to 176 atoms): 90 to 1,408 s each on 8 vCPUs (AMD EPYC, AMD EPYC 9755, Intel Xeon).", "r²SCAN single point, with a search for lower electronic states, in the DFT code, 2 runs (96 to 97 atoms): 303 to 549 s each on 8 vCPUs (AMD EPYC).", "PBEsol stresses of the perfect crystal, for its lattice, in the DFT code (6 atoms): 51 s on 16 vCPUs (AMD EPYC).", "PBEsol single point, with a search for lower electronic states, in the DFT code, 2 runs (96 to 97 atoms): 140 to 229 s each on 8 vCPUs (AMD EPYC).", "RPBE stresses of the perfect crystal, for its lattice, in the DFT code (6 atoms): 49 s on 16 vCPUs (AMD EPYC).", "RPBE single point, with a search for lower electronic states, in the DFT code, 2 runs (96 to 97 atoms): 136 to 239 s each on 8 vCPUs (AMD EPYC, Intel Xeon).", "r²SCAN single point, with a search for lower electronic states, in the DFT code, 6 runs (175 to 176 atoms): 40 to 110 s each on one H100.", "r²SCAN single point, with a search for lower electronic states, in the DFT code, 5 runs (176 atoms): 660 to 1,088 s each on 16 vCPUs (AMD EPYC, Intel Xeon).", "PBEsol single point, with a search for lower electronic states, in the DFT code, 3 runs (176 atoms): 24 to 57 s each on one H100.", "PBEsol single point, with a search for lower electronic states, in the DFT code, 2 runs (175 atoms): 20 to 58 s each on one H200.", "RPBE single point, with a search for lower electronic states, in the DFT code, 4 runs (175 to 176 atoms): 26 to 65 s each on one H100.", "r²SCAN relaxation, 3 runs (175 to 176 atoms): 35 to 36 s each on one H200.", "r²SCAN relaxation, 5 runs (175 to 176 atoms): 34 to 52 s each on one H100.", "RPBE single point, with a search for lower electronic states, in the DFT code (175 atoms): 57 s on one H200."]}